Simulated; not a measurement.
{"formula": "HgCdTe2", "space_group": "Pmn2_1", "property": "self-trapping of a carrier as a small polaron", "of": {"carrier": "electron"}, "method": {"name": "r²SCAN+rVV10 supercell at one k-point, searched from several distortions in PBEsol, with the carrier's self-interaction avoided by taking its energy from an orbital of the distorted, neutral cell and its forces from a run with a twentieth of it", "program": "VASP 6.6.1, with our DFT code for the permittivities", "known_error": "In 34 cases in oxides and halides, of which only three were free holes, it agreed with measurement on whether a carrier traps itself."}, "notes": ["A starting distortion around a single atom was calculated for Hg, and for no other element.", "The values leave out spin–orbit coupling.", "The remaining notes are on the crystal's structure and ground state.", "The ground state's two gaps alone don't show whether spin–orbit coupling has inverted the bands.", "With spin–orbit coupling a gap in r²SCAN+rVV10 is usually too narrow, unless the bands are inverted, so it needn't be nearer the real one than the gap without."], "caution": "Some of these results are doubtful; see the notes after them.", "structure": {"cell": {"a": 4.604, "b": 7.965, "c": 7.568}, "sites": [["Hg", "2a", 0, 0.0829, 0], ["Cd", "2a", 0, 0.4177, 0.4997], ["Te", "2a", 0, 0.0841, 0.3739], ["Te", "2a", 0, 0.4173, 0.8729]], "relaxed_in": "r²SCAN+rVV10", "starting_structure": "a calculated one from the Alexandria database"}, "values": {"trapping_energy_eV": 0.0}, "ground_state": {"method": "r²SCAN+rVV10", "program": "our DFT code", "energy_above_hull_meV_per_atom": 9, "magnetic_order": "none"}, "notes_on_the_results": {"notes": ["The supercell has 48 atoms, and its images lie 11.0 Å apart. In that cell, at one mean-value k-point, away from Γ, VASP relaxed one starting distortion with PBEsol, in which it never bound the electron, and then that one with r²SCAN+rVV10. In r²SCAN+rVV10, at that k-point, the undistorted cell's lowest empty orbital is 56% on Te, 37% on Hg and 7% on Cd, counting only what lies within spheres about the atoms, which would miss much of it if it is s-like.", "No self-trapped electron was found. From the likeliest starting structure it spread too far to count as localised in both functionals, even when the forces that it exerts on the atoms were artificially increased. So the trapping energy is given as 0. A large polaron, wider than the cell, isn't ruled out.", "Another form of this crystal is 5 meV per atom lower, so this one may be unstable to a distortion that this supercell can't hold.", "The remaining notes are on the crystal's structure and ground state.", "In r²SCAN+rVV10, a gap as narrow as this crystal's is often half the real one, or less."]}, "run_times": {"this_property": ["Our DFT code, r²SCAN single point, 2 runs (8 atoms): 10 s (45 k-points) and 20 s (144 k-points) on 4 vCPUs.", "Our DFT code, r²SCAN single point with band energies (8 atoms, 90 k-points, bands at 111 k-points): 14 s on 16 vCPUs (AMD EPYC).", "Our DFT code, r²SCAN single point with band energies, 2 runs (8 atoms, 90 k-points, bands at 4 k-points): 15 to 18 s each on 4 vCPUs (AMD EPYC).", "Our DFT code, r²SCAN DFPT permittivity and Born charges with their ground state (8 atoms, 45 k-points): 3.0 min on 16 vCPUs (AMD EPYC).", "Our DFT code, r²SCAN DFPT Γ-point phonons with their ground state (8 atoms, 45 k-points): 15 min on 16 vCPUs (AMD EPYC).", "pydefect, finite-size charge corrections: 4 s on 4 vCPUs (Intel Xeon)."]}}